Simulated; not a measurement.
{"formula": "Zn2GeSiN4", "space_group": "I-42m", "property": "Seebeck coefficient against doping and temperature", "of": {"carriers": "electrons"}, "method": {"name": "Boltzmann equation at a constant relaxation time, on HSE06's bands with spin–orbit coupling, as our own script fitted them to its levels and r²SCAN's", "program": "The DFT code and BoltzTraP2 26.3.1", "known_error": "In our only tests with gaps over 1 eV in r²SCAN, on three oxides and TiCoSb, whose gaps reach 2.2 eV, it fell short of all 14 measured coefficients, typically by a third."}, "notes": ["BoltzTraP2 interpolated the bands from 178 k-points that symmetry leaves distinct, and misses further points near the edges by about 1 meV.", "Each mass is that of one parabolic band with as many electrons and the same conductivity or Seebeck coefficient.", "The values without an axis are for grains of all orientations side by side.", "While one sign of carrier conducts, the coefficient depends on how the relaxation time changes with energy, and not on its length. The second set of values has scattering in proportion to the density of states, which in doped crystals missed measurements by more, nearly always falling short, and sometimes had the wrong sign.", "The highest power factor is sought among the dopings of 10¹⁷ to 10²¹ per cm³ that give the coefficient the carriers' own sign, and leave the Fermi level within 0.5 eV of the gap.", "Doping only moves the Fermi level in the static crystal's bands, which is crude at 10²¹ per cm³. Phonon drag and polarons are left out, and whether the crystal can be so doped or so heated isn't calculated.", "The remaining notes are on the crystal's structure and ground state.", "The gap in r²SCAN is typically 20 to 30% too narrow, by our tests."], "caution": "Some of these results are doubtful; see the notes after them.", "structure": {"cell": {"a": 4.309, "c": 9.227}, "sites": [["Zn", "4d", 0, 0.5, 0.25], ["Ge", "2a", 0, 0, 0], ["Si", "2b", 0, 0, 0.5], ["N", "8i", 0.2383, 0.2383, 0.3919]], "relaxed_in": "r²SCAN", "starting_structure": "a calculated one from the Alexandria database"}, "values": {"net_doping_per_cm3": [1e+18, 1e+19, 1e+20, 1e+21], "seebeck_coefficient_microvolt_per_K": {"300 K": [-332, -150, -41, null], "600 K": [-422, -230, -80, null], "900 K": [-476, -281, -113, null]}, "seebeck_coefficient_with_scattering_by_density_of_states_microvolt_per_K": {"300 K": [-282, -112, -23, null], "600 K": [-372, -183, -48, null], "900 K": [-424, -231, -72, null]}, "seebeck_coefficient_by_axis_microvolt_per_K": {"a": {"300 K": [-331, -150, -41, null], "600 K": [-421, -230, -79, null], "900 K": [-475, -281, -113, null]}, "c": {"300 K": [-333, -151, -42, null], "600 K": [-423, -231, -81, null], "900 K": [-478, -283, -115, null]}}, "conductivity_over_relaxation_time_1e18_per_ohm_m_s": {"300 K": [0.098, 0.97, 8.7, null], "600 K": [0.095, 0.94, 8.6, null], "900 K": [0.091, 0.9, 8.4, null]}, "conductivity_over_relaxation_time_by_axis_1e18_per_ohm_m_s": {"a": {"300 K": [0.11, 1.1, 9.5, null], "600 K": [0.1, 1.0, 9.4, null], "900 K": [0.1, 0.99, 9.2, null]}, "c": {"300 K": [0.078, 0.77, 7.1, null], "600 K": [0.076, 0.75, 7.0, null], "900 K": [0.073, 0.73, 6.9, null]}}, "fermi_level_above_the_conduction_band_bottom_eV": {"300 K": [-0.03, 0.05, 0.26, null], "600 K": [-0.12, 0.01, 0.25, null], "900 K": [-0.23, -0.04, 0.23, null]}, "conductivity_mass_in_electron_masses": {"300 K": [0.29, 0.29, 0.32, null], "600 K": [0.3, 0.3, 0.33, null], "900 K": [0.31, 0.31, 0.33, null]}, "seebeck_mass_in_electron_masses": {"300 K": [0.28, 0.28, 0.3, null], "600 K": [0.29, 0.29, 0.3, null], "900 K": [0.29, 0.29, 0.3, null]}, "highest_power_factor_over_relaxation_time_1e10_W_per_m_K2_s": {"300 K": 2.2, "600 K": 6.1, "900 K": 11}, "doping_at_that_power_factor_per_cm3": {"300 K": 1e+19, "600 K": 4e+19, "900 K": 7e+19}, "seebeck_coefficient_at_that_power_factor_microvolt_per_K": {"300 K": -130, "600 K": -135, "900 K": -134}, "gap_of_these_bands_eV": 3.22}, "ground_state": {"method": "r²SCAN", "program": "dft", "energy_above_hull_meV_per_atom": 73, "magnetic_order": "none"}, "notes_on_the_results": {"notes": ["The bands are r²SCAN's, corrected by a fit to HSE06's own levels at 57 k-points. Near the edges the fit misses a point that is left out of it by about 2 meV, on average.", "The bands have a gap of 3.22 eV, against a gap of 2.22 eV in r²SCAN with spin–orbit coupling.", "Within 0.3 eV of their bottom, the conduction bands have minima at Γ (one valley).", "A null Seebeck coefficient at one doping is where the Fermi level would lie over 0.5 eV beyond the gap, which wasn't calculated.", "The remaining notes are on the crystal's structure and ground state.", "Another structure of this formula, one from the Materials Project in space group P2_1, lies 67 meV per atom below the crystal."]}, "run_times": {"this_property": ["r²SCAN+SOC single point with band energies, 2 runs (8 atoms, 128 k-points): 14 s (bands at 50 k-points) and 15 s (bands at 113 k-points) on 16 vCPUs (Intel Xeon).", "r²SCAN+SOC single point with band energies, 4 runs (8 atoms, 128 k-points): from 16 s (bands at 4 k-points) to 27 s (bands at 32 k-points) on 4 vCPUs (Intel Xeon), summing to 85 s.", "Gaussian-process model of a hybrid's correction to the bands, 3 runs: 1 to 2 s each on 4 vCPUs (AMD EPYC), summing to 5 s.", "HSE06+SOC single point with band energies, 2 runs (8 atoms, 75 k-points, light settings): 89 s (bands at 20 k-points) and 1.8 min (bands at 25 k-points) on 16 vCPUs (Intel Xeon).", "BoltzTraP2, band interpolation and Boltzmann transport (8 atoms, 10 bands, 178 irreducible k-points): 7 s on 4 vCPUs (AMD EPYC).", "BoltzTraP2, band interpolation and search for valleys (8 atoms, 10 bands, 178 irreducible k-points): 4 s on 4 vCPUs (AMD EPYC).", "Together these used 66 vCPU-minutes."]}}